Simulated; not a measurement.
{"formula": "VMoO5", "space_group": "Cm", "property": "electronic permittivity and Born charges", "method": {"name": "HSE06 perturbation theory, with the ions held, on the structure from r²SCAN+U (U = 1 eV on V and 2.7 eV on Mo), in its magnetic order and averaged over that order's domains", "program": "dft", "known_error": "In our tests of HSE06 on 15 magnetic insulators, beside four in which it gave no value or didn't finish, the electronic permittivity was typically 6% from the measured one, and no crystal's mean error was much over 10%, except in two compounds of Eu, whose values were 20 and 51% too high."}, "notes": ["The indices and the reflectance, at normal incidence, hold well below the gap and above the vibrations, and the polarisability is by Clausius and Mossotti's relation. A single permittivity is a mean over directions, and the single index and the reflectance follow from the mean electronic permittivity. The principal indices are listed lowest first, and the birefringence is their spread.", "Tensors have x along a and y in the plane of a and b, and a Born tensor is that of the atom at its site's listed position, with a row for each direction of the field. An element's sites are numbered in the structure's order.", "The structure's stability wasn't tested in HSE06.", "The remaining notes are on the crystal's structure and ground state.", "r²SCAN+U can choose the wrong magnetic order, or give one to a crystal that really has none.", "A U can give moments to a compound with one d electron that really has none, as it does the metal SrVO₃, and VO₂, whose ions really pair."], "caution": "Some of these results are doubtful; see the notes after them.", "values": {"electronic_permittivity": 5.23, "refractive_index": 2.29, "principal_refractive_indices": [2.069, 2.345, 2.432], "birefringence": 0.363, "reflectance_below_the_gap": 0.153, "electronic_polarisability_Å3_per_formula_unit": 11.9, "electronic_permittivity_tensor": [[5.36, 0, -0.77], [0, 5.5, 0], [-0.77, 0, 4.84]], "born_charges_e": [{"site": "V", "mean": 4.2, "tensor": [[5.06, 0, -0.44], [0, 4.1, 0], [-0.42, 0, 3.43]]}, {"site": "Mo", "mean": 6.74, "tensor": [[6.47, 0, -0.46], [0, 8.89, 0], [-0.38, 0, 4.87]]}, {"site": "O1", "mean": -1.93, "tensor": [[-1.45, 0, 1.47], [0, -0.89, 0], [1.4, 0, -3.45]]}, {"site": "O2", "mean": -1.7, "tensor": [[-3.03, 0, 0.21], [0, -0.8, 0], [0.42, 0, -1.27]]}, {"site": "O3", "mean": -2.47, "tensor": [[-2.15, 0, -0.86], [0, -3.7, 0], [-1.07, 0, -1.56]]}, {"site": "O4", "mean": -3.06, "tensor": [[-1.42, 0, -0.38], [0, -6.75, 0], [-0.59, 0, -1.0]]}, {"site": "O5", "mean": -1.78, "tensor": [[-3.48, 0, 0.45], [0, -0.85, 0], [0.65, 0, -1.02]]}]}, "structure": {"cell": {"a": 9.396, "b": 3.748, "c": 6.48, "beta": 131.94}, "sites": [["V", "2a", 0, 0, 0], ["Mo", "2a", 0.1272, 0, 0.675], ["O", "2a", 0.0494, 0, 0.3445], ["O", "2a", 0.2147, 0, 0.1134], ["O", "2a", 0.4149, 0, 0.9339], ["O", "2a", 0.6853, 0, 0.7521], ["O", "2a", 0.916, 0, 0.619]], "relaxed_in": "r²SCAN+U (U = 1 eV on V and 2.7 eV on Mo)", "starting_structure": "a calculated one from the Materials Project"}, "ground_state": {"method": "r²SCAN+U", "program": "dft", "energy_above_hull_meV_per_atom": 64, "magnetic_order": "antiferromagnetic"}, "notes_on_the_results": {"notes": ["Where the gap without exact exchange is narrow or closed, as it is here, HSE06's electronic permittivity can be far off.", "The remaining notes are on the crystal's structure and ground state.", "The crystal lies 64 meV per atom above another structure of this formula, one from our own calculations in space group P4/n.", "Another structure of this formula, one from the Materials Project in space group P4/n, lies 45 meV per atom below the crystal."]}, "run_times": {"this_property": ["HSE06 single point (14 atoms, 60 k-points, spin-polarised): 5.3 min on 16 vCPUs (AMD EPYC).", "HSE06 DFPT permittivity and Born charges with their ground state (14 atoms, 60 k-points, 96-point k-mesh for the field's response in a reduced basis, 192-point k-mesh for the sum of the electric susceptibility, 18-point k-mesh for the exact exchange in that response, spin-polarised): 52 min on 32 vCPUs (AMD EPYC).", "Together these used 29 vCPU-hours."]}}